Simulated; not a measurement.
{"formula": "Mg5Ag6Zn", "space_group": "Immm", "property": "plasma frequency and Fermi velocity", "method": {"name": "r²SCAN", "program": "The DFT code and BoltzTraP2 26.3.1", "known_error": "In our tests on 28 metals, its plasma frequencies missed the measured ones by 13% in the median and were mostly too high, most of all in the magnets Fe and FeSn, at 1.7 and 2.6 times the measured."}, "notes": ["BoltzTraP2 interpolated the bands from 8410 irreducible k-points. The sums over the Fermi surface are at 300 K, without spin–orbit coupling. The plasma frequency is Drude's, unscreened. All electrons are taken to have one mean free path λ, which isn't calculated. Correlations that make electrons heavier are left out."], "structure": {"cell": {"a": 4.618, "b": 6.578, "c": 13.872}, "sites": [["Mg", "2a", 0, 0, 0], ["Mg", "4i", 0, 0, 0.3276], ["Mg", "4j", 0.5, 0, 0.1657], ["Ag", "4h", 0, 0.2352, 0.5], ["Ag", "8l", 0, 0.2581, 0.1608], ["Zn", "2d", 0.5, 0, 0.5]], "relaxed_in": "r²SCAN", "starting_structure": "a calculated one from the Alexandria database"}, "values": {"plasma_frequency_eV": 7.47, "rms_fermi_velocity_1e5_m_per_s": 12.0, "resistivity_times_mean_free_path_1e-16_ohm_m2": 10.9, "lowest_plasma_frequency_eV": 7.02, "highest_plasma_frequency_eV": 7.74, "resistivity_times_mean_free_path_along_best_axis_1e-16_ohm_m2": 10.2, "resistivity_times_mean_free_path_along_worst_axis_1e-16_ohm_m2": 12.2}, "ground_state": {"method": "r²SCAN", "program": "dft", "energy_above_hull_meV_per_atom": 5, "magnetic_order": "none"}, "notes_on_the_results": {"notes": ["The plasma frequency is 7.74 eV along a, 7.64 along b and 7.02 along c, with a root mean square of 7.47. On their own k-mesh, these sums have 0.26 states per eV and atom at the Fermi level.", "The resistivity times λ is 10.2 × 10⁻¹⁶ Ω m² along a, 10.6 along b and 12.2 along c, with a harmonic mean of 10.9."]}, "run_times": {"this_property": ["r²SCAN single point with band energies, 22 runs (12 atoms, 192 k-points): from 9 s (bands at 66 k-points) to 43 s (bands at 935 k-points) on 16 vCPUs (AMD EPYC), summing to 10 min.", "BoltzTraP2, band interpolation and Boltzmann transport, 5 runs (12 atoms, 7 bands): from 13 s (66 irreducible k-points) to 58 s (2,800 irreducible k-points) on 4 vCPUs (AMD EPYC), summing to 2.1 min.", "BoltzTraP2, band interpolation and Boltzmann transport (12 atoms, 7 bands, 8,410 irreducible k-points): 4.4 min on 32 vCPUs (AMD EPYC).", "Together these used 5.2 vCPU-hours."]}}